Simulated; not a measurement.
{"formula": "HfSnO4", "space_group": "Cmmm", "property": "Seebeck coefficient against doping and temperature", "of": {"carriers": "holes"}, "method": {"name": "Boltzmann equation at a constant relaxation time, on HSE06's bands with spin–orbit coupling, as our own script fitted them to its levels and r²SCAN's", "program": "The DFT code and BoltzTraP2 26.3.1"}, "notes": ["BoltzTraP2 interpolated the bands from 161 k-points that symmetry leaves distinct, and misses further points near the edges by about 1 meV.", "Each mass is that of one parabolic band with as many holes and the same conductivity or Seebeck coefficient.", "The values without an axis are for grains of all orientations side by side.", "While one sign of carrier conducts, the coefficient depends on how the relaxation time changes with energy, and not on its length. The second set of values has scattering in proportion to the density of states, which in doped crystals missed measurements by more, nearly always falling short, and sometimes had the wrong sign.", "Doping only moves the Fermi level in the static crystal's bands, which is crude at 10²¹ per cm³. Phonon drag and polarons are left out, and whether the crystal can be so doped or so heated isn't calculated.", "The remaining notes are on the crystal's structure and ground state.", "The gap in r²SCAN is typically 20 to 30% too narrow, by our tests."], "caution": "Some of these results are doubtful; see the notes after them.", "structure": {"cell": {"a": 6.779, "b": 6.831, "c": 3.201}, "sites": [["Hf", "2a", 0, 0, 0], ["Sn", "2c", 0.5, 0, 0.5], ["O", "4h", 0.1957, 0, 0.5], ["O", "4i", 0, 0.3062, 0]], "relaxed_in": "r²SCAN", "starting_structure": "a calculated one, made by putting other elements into a structure from the Materials Project or the Crystallography Open Database and relaxing it with the learned potential PET-OMat"}, "values": {"net_doping_per_cm3": [1e+18, 1e+19, 1e+20, 1e+21], "seebeck_coefficient_microvolt_per_K": {"300 K": [562, 365, 178, 55], "600 K": [658, 460, 266, 109], "900 K": [721, 523, 328, 157]}, "seebeck_coefficient_with_scattering_by_density_of_states_microvolt_per_K": {"300 K": [508, 313, 133, 25], "600 K": [598, 401, 209, 56], "900 K": [652, 454, 258, 87]}, "seebeck_coefficient_by_axis_microvolt_per_K": {"a": {"300 K": [559, 362, 175, 49], "600 K": [649, 451, 257, 96], "900 K": [706, 508, 313, 140]}, "b": {"300 K": [566, 368, 182, 58], "600 K": [662, 465, 271, 112], "900 K": [725, 527, 332, 159]}, "c": {"300 K": [562, 365, 179, 59], "600 K": [662, 464, 271, 118], "900 K": [732, 534, 339, 172]}}, "conductivity_over_relaxation_time_1e18_per_ohm_m_s": {"300 K": [0.016, 0.16, 1.6, 14], "600 K": [0.015, 0.15, 1.5, 13], "900 K": [0.014, 0.14, 1.3, 12]}, "conductivity_over_relaxation_time_by_axis_1e18_per_ohm_m_s": {"a": {"300 K": [0.017, 0.17, 1.7, 13], "600 K": [0.015, 0.15, 1.5, 12], "900 K": [0.013, 0.13, 1.3, 11]}, "b": {"300 K": [0.017, 0.17, 1.7, 15], "600 K": [0.016, 0.16, 1.6, 15], "900 K": [0.015, 0.15, 1.5, 14]}, "c": {"300 K": [0.014, 0.14, 1.4, 12], "600 K": [0.013, 0.13, 1.3, 12], "900 K": [0.012, 0.12, 1.2, 12]}}, "fermi_level_below_the_valence_band_top_eV": {"300 K": [-0.1, -0.04, 0.03, 0.19], "600 K": [-0.27, -0.15, -0.02, 0.17], "900 K": [-0.45, -0.27, -0.09, 0.14]}, "conductivity_mass_in_electron_masses": {"300 K": [1.8, 1.8, 1.8, 2.1], "600 K": [1.9, 1.9, 1.9, 2.2], "900 K": [2.1, 2.1, 2.1, 2.3]}, "seebeck_mass_in_electron_masses": {"300 K": [1.7, 1.7, 1.7, 1.9], "600 K": [1.8, 1.8, 1.8, 2.0], "900 K": [1.9, 1.9, 2.0, 2.2]}, "highest_power_factor_over_relaxation_time_1e10_W_per_m_K2_s": {"300 K": 5.3, "600 K": 15, "900 K": 30}, "doping_at_that_power_factor_per_cm3": {"300 K": 2e+20, "600 K": 9e+20, "900 K": 1e+21}, "seebeck_coefficient_at_that_power_factor_microvolt_per_K": {"300 K": 129, "600 K": 112, "900 K": 157}, "gap_of_these_bands_eV": 4.12}, "ground_state": {"method": "r²SCAN", "program": "dft", "energy_above_hull_meV_per_atom": 26, "magnetic_order": "none"}, "notes_on_the_results": {"notes": ["The bands are r²SCAN's, corrected by a fit to HSE06's own levels at 67 k-points. Near the edges the fit misses a point that is left out of it by about 2 meV, on average.", "The bands have a gap of 4.12 eV, against a gap of 3.06 eV in r²SCAN with spin–orbit coupling.", "Within 0.3 eV of their top, the valence bands have maxima at Γ (one valley).", "The highest power factor is sought among the dopings of 10¹⁷ to 10²¹ per cm³ that give the coefficient the carriers' own sign, and leave the Fermi level within 0.5 eV of the gap. At 900 K it is still rising at one of those limits."], "on_the_method": {"known_error": "In our only tests with gaps over 1 eV in r²SCAN, on three oxides and TiCoSb, whose gaps reach 2.2 eV, it fell short of all 14 measured coefficients, typically by a third."}}, "run_times": {"this_property": ["r²SCAN+SOC single point with band energies (6 atoms, 128 k-points, bands at 97 k-points): 10 s on 16 vCPUs (AMD EPYC).", "r²SCAN+SOC single point with band energies, 4 runs (6 atoms, 128 k-points): from 12 s (bands at 6 k-points) to 21 s (bands at 49 k-points) on 4 vCPUs (AMD EPYC), summing to 60 s.", "Gaussian-process model of a hybrid's correction to the bands, 3 runs: 1 s each on 4 vCPUs (AMD EPYC), summing to 3 s.", "HSE06+SOC single point with band energies, 2 runs (6 atoms, 64 k-points, light settings): 34 s (bands at 20 k-points) and 41 s (bands at 28 k-points) on 16 vCPUs (AMD EPYC).", "BoltzTraP2, band interpolation and Boltzmann transport (6 atoms, 5 bands, 161 irreducible k-points): 7 s on 4 vCPUs (AMD EPYC).", "BoltzTraP2, band interpolation and search for valleys (6 atoms, 5 bands, 161 irreducible k-points): 3 s on 4 vCPUs (AMD EPYC).", "Together these used 28 vCPU-minutes."]}}